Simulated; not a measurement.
{"formula": "TbReB4", "space_group": "Pbam", "property": "Bader charges", "method": {"name": "r²SCAN, with Bader's analysis of the density", "program": "our DFT code", "known_error": "In our tests on ten compounds of lanthanides with 4f in the core, our DFT code's charge on the lanthanide was 0.03 to 0.08 e higher than VASP's, and no other element's differed by more."}, "notes": ["Sites are numbered by element in the order of the structure's list, and are given only where an element's atoms differ by 0.05 e or more.", "A Bader charge is not an oxidation state: in a salt it's usually smaller, and in an alloy it also counts how the atoms share the space.", "Our own script averages the atoms' charges, and gives any maximum of the density on a bond between two like atoms of a non-metal or metalloid to those atoms.", "Electrons between the atoms, as in an electride, count as an atom's unless the density has a maximum there.", "The values leave out spin–orbit coupling.", "The remaining notes are on the crystal's structure and ground state.", "Tb is calculated as trivalent, with its 4f electrons held in the core, so their moment and levels are left out. Its PAW file is pslibrary's, regenerated with an added f projector that was set by agreement with VASP.", "The ground state's values with spin–orbit coupling are our DFT code's without it, plus the changes that VASP finds in r²SCAN, since our DFT code can't add it with our PAW files that hold 4f electrons in the core."], "values": {"mean_charges_e": {"Tb": 1.66, "Re": 0.35, "B": -0.5}, "charges_of_unlike_sites_e": {"B1": -0.5, "B2": -0.53, "B3": -0.46, "B4": -0.54}, "mean_basin_volumes_Å3": {"Tb": 13.8, "Re": 14.5, "B": 8.5}}, "structure": {"cell": {"a": 5.972, "b": 11.553, "c": 3.616}, "sites": [["Tb", "4g", 0.1258, 0.1503, 0], ["Re", "4g", 0.1319, 0.4134, 0], ["B", "4h", 0.0234, 0.6916, 0.5], ["B", "4h", 0.1136, 0.5471, 0.5], ["B", "4h", 0.1375, 0.9685, 0.5], ["B", "4h", 0.214, 0.8156, 0.5]], "relaxed_in": "r²SCAN", "starting_structure": "a calculated one from the Materials Project"}, "ground_state": {"method": "r²SCAN", "program": "our DFT code", "energy_above_hull_meV_per_atom": 0, "magnetic_order_without_4f_moments": "none"}, "run_times": {"this_property": ["Our DFT code, r²SCAN single point with Bader charges (24 atoms, 360 k-points): 27 s on 16 vCPUs (AMD EPYC)."]}}